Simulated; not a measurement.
{"formula": "Zr2NiP", "space_group": "P2_1/m", "property": "shifts of the vibrations at Γ with pressure", "method": {"name": "harmonic modes at Γ, from force constants by perturbation theory in r²SCAN, in cells with 2% less and more volume, with the shape and atoms relaxed", "program": "The DFT code, with our own scripts for the modes and their slopes", "known_error": "In our only test on a metal, Sb, the slope was nearly twice the measured one, while in 14 insulators without moments, half of 62 measured slopes, all under 10 cm⁻¹ per GPa, were met within 0.4."}, "notes": ["A Grüneisen parameter is −d ln ν/d ln V, and a slope is that times the frequency over the bulk modulus, both at zero pressure and 0 K.", "In our tests, two codes' Grüneisen parameters differed by up to 0.15 for lines above 170 cm⁻¹, and mostly by up to 0.4 for those from 90 to 150, and none under 90 was compared. For a line near 90 cm⁻¹ that pressure softens fast, they were −5.9 and −4.4.", "In our tests on 20 non-magnetic metals in r²SCAN, 1.5 times the k-points along each axis changed the highest line's Grüneisen parameter by 3% or less in 18, and by 10 and 14% in the other two.", "The cell's angles change too, so the axes' changes needn't add up to the volume's.", "The k-points can move a metal's low modes far: in our tests a denser mesh raised one by half in one metal, and made a large imaginary one real in another."], "caution": "Some of these results are doubtful; see the notes after them.", "structure": {"cell": {"a": 5.246, "b": 3.629, "c": 7.472, "beta": 110.1}, "sites": [["Zr", "2e", 0.2152, 0.25, 0.4245], ["Zr", "2e", 0.7203, 0.25, 0.9309], ["Ni", "2e", 0.1487, 0.25, 0.7914], ["P", "2e", 0.6436, 0.25, 0.2889]], "relaxed_in": "r²SCAN", "starting_structure": "a calculated one from the Materials Project"}, "values": {"highest_mode_slope_cm-1_per_GPa": 3.6, "highest_mode_gruneisen_parameter": 1.68, "least_gruneisen_parameter_of_modes_from_50_cm-1": 1.0, "modes": [{"frequency_cm-1": 117, "symmetry": "Ag", "allowed_in": "Raman", "gruneisen_parameter": 1.9, "slope_cm-1_per_GPa": 1.4, "kinetic_energy_and_motion": "Zr 57%, Ni 34%"}, {"frequency_cm-1": 138, "symmetry": "Ag", "allowed_in": "Raman", "gruneisen_parameter": 1.0, "slope_cm-1_per_GPa": 0.9, "kinetic_energy_and_motion": "Ni 58%, Zr 39%"}, {"frequency_cm-1": 138, "symmetry": "Bu", "allowed_in": "infrared", "gruneisen_parameter": 1.9, "slope_cm-1_per_GPa": 1.7, "kinetic_energy_and_motion": "Zr 93%"}, {"frequency_cm-1": 150, "symmetry": "Au", "allowed_in": "infrared", "gruneisen_parameter": 1.7, "slope_cm-1_per_GPa": 1.6, "kinetic_energy_and_motion": "Zr 100%"}, {"frequency_cm-1": 159, "symmetry": "Bg", "allowed_in": "Raman", "gruneisen_parameter": 1.9, "slope_cm-1_per_GPa": 1.8, "kinetic_energy_and_motion": "Zr 88%"}, {"frequency_cm-1": 169, "symmetry": "Ag", "allowed_in": "Raman", "gruneisen_parameter": 1.3, "slope_cm-1_per_GPa": 1.3, "kinetic_energy_and_motion": "Zr 78%"}, {"frequency_cm-1": 170, "symmetry": "Bg", "allowed_in": "Raman", "gruneisen_parameter": 1.6, "slope_cm-1_per_GPa": 1.7, "kinetic_energy_and_motion": "Zr 80%"}, {"frequency_cm-1": 181, "symmetry": "Bg", "allowed_in": "Raman", "gruneisen_parameter": 1.55, "slope_cm-1_per_GPa": 1.7, "kinetic_energy_and_motion": "Ni 68%, Zr 28%"}, {"frequency_cm-1": 184, "symmetry": "Bu", "allowed_in": "infrared", "gruneisen_parameter": 1.79, "slope_cm-1_per_GPa": 2.0, "kinetic_energy_and_motion": "Ni 63%, Zr 36%"}, {"frequency_cm-1": 186, "symmetry": "Ag", "allowed_in": "Raman", "gruneisen_parameter": 1.48, "slope_cm-1_per_GPa": 1.7, "kinetic_energy_and_motion": "Zr 71%, Ni 27%"}, {"frequency_cm-1": 193, "symmetry": "Bu", "allowed_in": "infrared", "gruneisen_parameter": 1.84, "slope_cm-1_per_GPa": 2.2, "kinetic_energy_and_motion": "Zr 52%, Ni 48%"}, {"frequency_cm-1": 196, "symmetry": "Ag", "allowed_in": "Raman", "gruneisen_parameter": 2.05, "slope_cm-1_per_GPa": 2.5, "kinetic_energy_and_motion": "Zr 63%, Ni 36%"}, {"frequency_cm-1": 199, "symmetry": "Au", "allowed_in": "infrared", "gruneisen_parameter": 1.87, "slope_cm-1_per_GPa": 2.3, "kinetic_energy_and_motion": "Ni 64%, Zr 31%"}, {"frequency_cm-1": 207, "symmetry": "Bu", "allowed_in": "infrared", "gruneisen_parameter": 1.95, "slope_cm-1_per_GPa": 2.5, "kinetic_energy_and_motion": "Zr 61%, Ni 39%"}, {"frequency_cm-1": 214, "symmetry": "Ag", "allowed_in": "Raman", "gruneisen_parameter": 2.18, "slope_cm-1_per_GPa": 2.9, "kinetic_energy_and_motion": "Zr 70%, Ni 29%"}, {"frequency_cm-1": 296, "symmetry": "Ag", "allowed_in": "Raman", "gruneisen_parameter": 2.1, "slope_cm-1_per_GPa": 3.9, "kinetic_energy_and_motion": "P 85%; stretches Ni–P"}, {"frequency_cm-1": 299, "symmetry": "Bu", "allowed_in": "infrared", "gruneisen_parameter": 1.96, "slope_cm-1_per_GPa": 3.6, "kinetic_energy_and_motion": "P 86%; stretches Ni–P"}, {"frequency_cm-1": 305, "symmetry": "Ag", "allowed_in": "Raman", "gruneisen_parameter": 1.64, "slope_cm-1_per_GPa": 3.1, "kinetic_energy_and_motion": "P 87%"}, {"frequency_cm-1": 313, "symmetry": "Bu", "allowed_in": "infrared", "gruneisen_parameter": 1.55, "slope_cm-1_per_GPa": 3.0, "kinetic_energy_and_motion": "P 87%"}, {"frequency_cm-1": 350, "symmetry": "Bg", "allowed_in": "Raman", "gruneisen_parameter": 1.83, "slope_cm-1_per_GPa": 4.0, "kinetic_energy_and_motion": "P 82%; stretches Ni–P"}, {"frequency_cm-1": 351, "symmetry": "Au", "allowed_in": "infrared", "gruneisen_parameter": 1.68, "slope_cm-1_per_GPa": 3.6, "kinetic_energy_and_motion": "P 83%; stretches Ni–P"}], "bulk_modulus_GPa": 162, "percent_change_of_axes_for_1_percent_of_volume": {"a": 0.31, "b": 0.31, "c": 0.36}}, "ground_state": {"method": "r²SCAN", "program": "dft", "energy_above_hull_meV_per_atom": 0, "magnetic_order": "none"}, "notes_on_the_results": {"notes": ["If it's really a metal, free electrons largely hide the infrared lines.", "A separate calculation of its harmonic spectrum, by frozen waves, found no imaginary mode at its own wavevectors."]}, "run_times": {"this_property": ["r²SCAN relaxation in a fixed cell, 7 runs (8 atoms, 672 k-points): from 13 s (2 steps) to 22 s (3 steps) on 16 vCPUs (AMD EPYC), summing to 2.1 min.", "r²SCAN DFPT Γ-point phonons with their ground state, 3 runs (8 atoms, 672 k-points): 16 to 19 min each on 16 vCPUs (AMD EPYC), summing to 52 min.", "Together these used 14 vCPU-hours."]}}